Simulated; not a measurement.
{"formula": "La2Rh2GeSi", "space_group": "P4mm", "property": "plasma frequency and Fermi velocity", "method": {"name": "r²SCAN", "program": "The DFT code and BoltzTraP2 26.3.1", "known_error": "In our tests on 28 metals, its plasma frequencies missed the measured ones by 13% in the median and were mostly too high, most of all in the magnets Fe and FeSn, at 1.7 and 2.6 times the measured."}, "notes": ["BoltzTraP2 interpolated the bands from 942 irreducible k-points. The sums over the Fermi surface are at 300 K, without spin–orbit coupling. The plasma frequency is Drude's, unscreened. All electrons are taken to have one mean free path λ, which isn't calculated. Correlations that make electrons heavier are left out."], "values": {"plasma_frequency_eV": 2.08, "rms_fermi_velocity_1e5_m_per_s": 2.91, "resistivity_times_mean_free_path_1e-16_ohm_m2": 36.0, "lowest_plasma_frequency_eV": 2.06, "highest_plasma_frequency_eV": 2.09, "resistivity_times_mean_free_path_along_best_axis_1e-16_ohm_m2": 34.2, "resistivity_times_mean_free_path_along_worst_axis_1e-16_ohm_m2": 40.2}, "structure": {"cell": {"a": 4.167, "c": 7.507}, "sites": [["La", "1a", 0, 0, 0], ["La", "1b", 0.5, 0.5, 0.3701], ["Rh", "2c", 0.5, 0, 0.6916], ["Ge", "1a", 0, 0, 0.4972], ["Si", "1b", 0.5, 0.5, 0.8607]], "relaxed_in": "r²SCAN", "starting_structure": "a calculated one from the Open Quantum Materials Database"}, "ground_state": {"method": "r²SCAN", "program": "dft", "energy_above_hull_meV_per_atom": 81, "magnetic_order": "none"}, "notes_on_the_results": {"notes": ["The plasma frequency is 2.09 eV in the ab plane and 2.06 along c, with a root mean square of 2.08. On their own k-mesh, these sums have 0.42 states per eV and atom at the Fermi level.", "The resistivity times λ is 34.2 × 10⁻¹⁶ Ω m² in the ab plane and 40.2 along c, with a harmonic mean of 36.0."]}, "run_times": {"this_property": ["r²SCAN single point with band energies, 2 runs (6 atoms, 384 k-points): 15 s (bands at 72 k-points) and 18 s (bands at 147 k-points) on 4 vCPUs (AMD EPYC).", "r²SCAN single point with band energies, 5 runs (6 atoms, 384 k-points): from 10 s (bands at 385 k-points) to 16 s (bands at 942 k-points) on 16 vCPUs (AMD EPYC), summing to 61 s.", "BoltzTraP2, band interpolation and Boltzmann transport, 4 runs (6 atoms, 5 bands): from 4 s (72 irreducible k-points) to 11 s (942 irreducible k-points) on 4 vCPUs (AMD EPYC), summing to 24 s.", "Together these used 20 vCPU-minutes."]}}